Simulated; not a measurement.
{"material": "amorphous SiO₂/largely crystalline HfO₂ with an oxide layer of 75% Zr and 25% Sc", "family": "dipole layers between amorphous silica and largely crystalline hafnia", "design": {"dopant": "Zr", "codopant": "Sc", "share": 25}, "added_cations_1e14_per_cm2": {"Sc": 1.81, "Zr": 5.44}, "method": "Learned potentials made this structure. NEP89 quenched the two films, and PET-MAD relaxed them, and then, with every mass set to 25 u, melted the middle of the stack at 5000 K, held it at 3200 K for 4.5 ps, cooled it to 1400 K in 9 ps and then to 100 K, and relaxed it. r²SCAN at 500 eV (PAW, Γ point, dipole correction) then relaxed it for up to 12 steps, towards 0.12 eV/Å. Atoms tagged 0 stayed where the potentials put them, and those tagged 2 moved as one body. The undoped stacks' and crystalline oxides' values were calculated beforehand in the DFT code, with the same PAW files. A threshold shift is the vacuum step of a blank, which is the same stack with a layer of HfO₂, less this stack's.", "check_against_measurements": "This method missed its check: for six elements, differences between mean shifts were 0.32 V off, where 0.25 was allowed and predicting no change gives 0.44. That supports a large change's direction, and not its size. The other quantities are unchecked. Measured with Sc alone, in other stacks: −0.05 V for a whole film of its oxide, with fixed charge taken out (Adachi et al., ECS Transactions 11(4), 157, 2007). No measured shift was compared for Zr.", "limits": "There is no silicon channel, gate metal or fixed charge, and the layer was put at the interface by hand. The potentials have no explicit long-range electrostatics. PET-MAD's energies favour large dipoles more than r²SCAN's do, so it probably exaggerates differences between layers. The slab's free faces can set its gap. The melt's height is fixed by an assumed volume for each oxide, which the added thickness mostly repeats.", "note": "This is one small glass. Its step scatters from glass to glass by 0.6 to 1.2 V, depending on the layer, so only the mean of many is a prediction. A state's shares are as the DFT code divides it among the atoms, and another division would give other shares.", "zero_of_the_shifts": "The blank only adds HfO₂ to HfO₂, which should shift nothing, yet its vacuum step lies 0.26 ± 0.05 V from that of the stack with no layer, for an unknown cause. So the zero of these shifts is unsure by about that much, and those from the blank were mostly more negative than the measured ones. This layer's mean shift is negative from the blank and positive from the stack with no layer, so the calculation doesn't show which way it moves a threshold.", "threshold_shift_of_all_cells_V": {"mean": -0.095, "standard_error": 0.066, "cells": 127, "mean_from_the_stack_with_no_layer": 0.167}, "r2SCAN": {"vacuum_step_hafnia_less_silica_eV": -1.432, "slab_gap_eV": 4.298, "highest_filled_state_shares": {"O": 0.94, "Si": 0.0, "Hf": 0.04, "Zr": 0.01, "Sc": 0.0}, "lowest_empty_state_shares": {"O": 0.38, "Si": 0.0, "Hf": 0.18, "Zr": 0.38, "Sc": 0.06}, "threshold_shift_V": 0.05, "largest_force_left_eV_per_angstrom": 0.105, "dopants": {"Sc": {"effective_coordination_number": 4.39, "oxygen_bond_angstrom": 2.026, "share_of_its_oxygens_on_Si": 0.44, "share_of_its_oxygens_on_Hf": 0.44}, "Zr": {"effective_coordination_number": 4.85, "oxygen_bond_angstrom": 2.047, "share_of_its_oxygens_on_Si": 0.27, "share_of_its_oxygens_on_Hf": 0.58}}, "Si_O_Si_bridges": 44, "oxygens_on_one_Si": 8, "O_O_bonds": 0}, "structure_from_the_learned_potentials": {"cell_angstrom": [10.5, 10.5, 29.0], "elements": "O O O O O O O O Si O Si O O O Si O Si O O Si O Si O O Si Si Si O O O Si O O O Si O Si O O O Si O O O O O O O O Si Si Si Si O Si O O O O Si O O Si O Si O Si O O O Si Si Hf O O Hf Hf O O O O Hf O O O O O Hf O Hf O O O O Hf O O Hf O Hf O Hf O O O O O O Hf O O O O Hf Hf Hf O Hf O O Hf O O O Hf O Hf O O O Hf Hf O O Hf O Hf O O O Hf O Hf O O Zr Sc O Sc O O O O Zr O O O O O Zr O Zr Zr Zr O O O", "tags": "00101010110110110010100000011110010101010110100010100010111100111010101121212222121221211112112121121212221122221211212211212212212211211112121111111111111111111111111", "positions_angstrom": [[5.346, 7.885, 5.433], [6.791, 5.822, 5.834], [8.627, 9.285, 9.708], [0.037, 2.566, 6.649], [6.256, 6.179, 11.804], [3.437, 4.273, 8.068], [8.892, 5.15, 12.675], [1.665, 0.792, 5.681], [3.984, 9.257, 11.397], [7.174, 0.872, 10.431], [1.586, 2.216, 6.443], [7.026, 4.953, 9.544], [1.019, 9.798, 9.764], [2.336, 8.826, 7.18], [8.232, 0.325, 9.322], [1.877, 3.674, 9.907], [7.77, 0.373, 6.282], [4.191, 5.452, 5.81], [8.363, 2.871, 11.679], [1.474, 7.513, 7.656], [5.656, 2.497, 11.845], [8.383, 5.905, 6.103], [7.542, 0.557, 7.878], [5.347, 9.317, 7.63], [9.937, 8.491, 5.893], [5.214, 8.133, 8.744], [2.143, 9.734, 5.819], [0.416, 3.661, 12.125], [5.016, 8.773, 12.553], [4.212, 8.785, 9.846], [0.207, 0.484, 10.51], [5.153, 6.782, 7.829], [8.458, 3.424, 7.969], [3.096, 2.878, 12.116], [2.932, 2.97, 8.883], [4.058, 0.383, 11.581], [5.375, 6.476, 6.232], [8.114, 8.456, 12.248], [8.534, 5.994, 7.729], [2.501, 8.613, 11.616], [9.028, 3.075, 6.471], [7.232, 0.976, 13.102], [9.596, 4.51, 10.03], [8.937, 9.77, 5.983], [0.027, 7.934, 11.233], [9.098, 7.178, 5.357], [3.725, 9.862, 5.378], [1.899, 6.135, 6.876], [9.652, 1.126, 9.439], [8.52, 4.809, 8.839], [6.939, 6.336, 10.374], [2.922, 4.879, 6.637], [5.168, 9.394, 6.001], [10.449, 7.977, 7.348], [8.968, 8.192, 10.877], [0.84, 8.941, 5.114], [6.413, 7.706, 9.7], [1.364, 1.465, 10.989], [9.908, 0.083, 11.844], [1.655, 2.992, 11.354], [6.382, 10.398, 5.568], [2.355, 1.893, 7.83], [1.372, 8.384, 10.466], [4.1, 2.255, 9.73], [7.134, 1.853, 11.712], [8.192, 1.866, 5.774], [4.214, 1.976, 11.318], [2.261, 3.598, 5.846], [1.714, 7.339, 9.257], [8.988, 4.465, 5.619], [9.214, 5.484, 14.229], [9.435, 4.082, 11.586], [3.93, 2.41, 23.46], [1.551, 0.595, 20.175], [2.641, 4.163, 23.83], [8.679, 8.551, 16.15], [1.265, 4.162, 22.361], [0.142, 9.412, 22.064], [7.922, 5.905, 21.87], [7.917, 9.407, 21.869], [4.395, 2.405, 18.224], [3.927, 9.41, 23.461], [6.983, 9.13, 14.627], [5.396, 5.911, 22.063], [5.081, 7.66, 23.882], [6.78, 4.148, 20.254], [2.669, 9.41, 21.878], [5.605, 4.122, 18.525], [1.551, 7.678, 20.284], [0.346, 3.998, 18.397], [6.992, 7.521, 16.936], [7.887, 7.659, 23.822], [6.794, 9.614, 18.301], [1.95, 6.475, 18.078], [1.264, 7.663, 22.362], [9.37, 3.991, 20.032], [2.636, 0.66, 23.832], [5.586, 7.86, 18.44], [5.568, 6.372, 14.675], [3.932, 5.91, 23.458], [9.357, 0.629, 19.8], [6.516, 4.162, 22.356], [6.786, 0.691, 20.256], [10.327, 7.663, 23.886], [5.083, 4.161, 23.883], [2.639, 7.663, 23.834], [4.118, 0.63, 19.998], [1.588, 4.268, 20.074], [9.175, 9.41, 23.453], [2.672, 5.914, 21.877], [0.145, 2.413, 22.064], [5.391, 9.412, 22.066], [4.066, 4.239, 19.913], [9.177, 2.411, 23.454], [5.558, 0.743, 18.567], [2.916, 9.461, 19.821], [5.078, 0.662, 23.885], [2.986, 2.453, 19.766], [7.885, 0.663, 23.818], [10.326, 0.661, 23.882], [0.274, 7.677, 18.639], [6.664, 1.094, 16.084], [7.888, 4.164, 23.831], [6.777, 7.584, 20.051], [6.508, 0.662, 22.353], [7.919, 2.419, 21.87], [8.188, 9.441, 19.753], [0.148, 5.913, 22.069], [10.33, 4.16, 23.884], [4.25, 9.548, 17.911], [1.262, 0.662, 22.36], [9.177, 5.909, 23.456], [1.589, 2.323, 18.357], [9.435, 9.322, 17.973], [6.511, 7.662, 22.352], [9.489, 9.88, 15.034], [3.033, 6.012, 19.703], [1.121, 4.446, 16.658], [7.379, 5.236, 18.078], [2.67, 2.408, 21.879], [8.322, 5.767, 19.776], [5.393, 2.412, 22.065], [8.284, 2.346, 19.827], [9.934, 5.835, 18.515], [8.514, 6.729, 10.409], [6.383, 7.488, 13.296], [7.736, 2.727, 16.5], [8.283, 6.808, 14.66], [8.753, 10.072, 13.287], [4.772, 5.996, 18.131], [10.331, 7.447, 16.525], [1.197, 0.41, 16.411], [4.009, 0.058, 15.081], [1.369, 6.275, 15.957], [9.493, 2.438, 17.843], [4.091, 7.78, 19.906], [2.562, 7.873, 15.596], [9.276, 7.716, 20.019], [1.619, 9.317, 18.268], [0.417, 0.663, 18.221], [6.067, 3.881, 16.42], [6.855, 5.691, 16.005], [2.722, 9.665, 16.315], [5.854, 0.245, 14.555], [6.931, 2.355, 18.344], [8.467, 4.397, 15.255], [0.263, 5.784, 14.365]]}, "structure_after_r2SCAN": {"cell_angstrom": [10.5, 10.5, 29.0], "elements": "O O O O O O O O Si O Si O O O Si O Si O O Si O Si O O Si Si Si O O O Si O O O Si O Si O O O Si O O O O O O O O Si Si Si Si O Si O O O O Si O O Si O Si O Si O O O Si Si Hf O O Hf Hf O O O O Hf O O O O O Hf O Hf O O O O Hf O O Hf O Hf O Hf O O O O O O Hf O O O O Hf Hf Hf O Hf O O Hf O O O Hf O Hf O O O Hf Hf O O Hf O Hf O O O Hf O Hf O O Zr Sc O Sc O O O O Zr O O O O O Zr O Zr Zr Zr O O O", "tags": "00101010110110110010100000011110010101010110100010100010111100111010101121212222121221211112112121121212221122221211212211212212212211211112121111111111111111111111111", "positions_angstrom": [[5.346, 7.885, 5.433], [6.791, 5.822, 5.834], [8.61, 9.268, 9.705], [0.037, 2.566, 6.649], [6.258, 6.172, 11.808], [3.437, 4.273, 8.068], [8.883, 5.125, 12.703], [1.665, 0.792, 5.681], [3.984, 9.248, 11.4], [7.166, 0.862, 10.424], [1.586, 2.216, 6.443], [7.025, 4.947, 9.538], [1.013, 9.78, 9.763], [2.336, 8.826, 7.18], [8.228, 0.312, 9.322], [1.869, 3.656, 9.908], [7.77, 0.373, 6.282], [4.191, 5.452, 5.81], [8.359, 2.853, 11.684], [1.474, 7.513, 7.656], [5.656, 2.473, 11.852], [8.383, 5.905, 6.103], [7.542, 0.557, 7.878], [5.347, 9.317, 7.63], [9.937, 8.491, 5.893], [5.214, 8.133, 8.744], [2.143, 9.734, 5.819], [0.408, 3.639, 12.124], [5.02, 8.756, 12.549], [4.218, 8.788, 9.848], [0.199, 0.463, 10.512], [5.153, 6.782, 7.829], [8.458, 3.424, 7.969], [3.087, 2.856, 12.112], [2.932, 2.97, 8.883], [4.05, 0.373, 11.589], [5.375, 6.476, 6.232], [8.119, 8.433, 12.258], [8.534, 5.994, 7.729], [2.501, 8.6, 11.616], [9.028, 3.075, 6.471], [7.251, 0.941, 13.091], [9.584, 4.507, 10.044], [8.937, 9.77, 5.983], [0.026, 7.912, 11.224], [9.098, 7.178, 5.357], [3.725, 9.862, 5.378], [1.899, 6.135, 6.876], [9.648, 1.105, 9.439], [8.52, 4.809, 8.839], [6.934, 6.327, 10.372], [2.922, 4.879, 6.637], [5.168, 9.394, 6.001], [10.449, 7.977, 7.348], [8.965, 8.181, 10.878], [0.84, 8.941, 5.114], [6.412, 7.696, 9.696], [1.352, 1.446, 10.99], [9.897, 0.043, 11.835], [1.646, 2.971, 11.352], [6.382, 10.398, 5.568], [2.355, 1.893, 7.83], [1.371, 8.369, 10.465], [4.099, 2.254, 9.734], [7.136, 1.827, 11.714], [8.192, 1.866, 5.774], [4.213, 1.964, 11.32], [2.261, 3.598, 5.846], [1.719, 7.331, 9.254], [8.988, 4.465, 5.619], [9.208, 5.457, 14.259], [9.426, 4.069, 11.598], [3.968, 2.392, 23.517], [1.572, 0.573, 20.233], [2.68, 4.145, 23.887], [8.694, 8.513, 16.184], [1.303, 4.144, 22.417], [0.181, 9.394, 22.12], [7.961, 5.887, 21.926], [7.955, 9.389, 21.926], [4.408, 2.391, 18.287], [3.965, 9.392, 23.518], [6.993, 9.117, 14.632], [5.434, 5.893, 22.119], [5.119, 7.642, 23.938], [6.807, 4.12, 20.303], [2.707, 9.392, 21.934], [5.619, 4.111, 18.583], [1.576, 7.653, 20.332], [0.36, 3.982, 18.451], [6.971, 7.519, 16.95], [7.925, 7.641, 23.878], [6.796, 9.601, 18.363], [1.96, 6.435, 18.124], [1.302, 7.645, 22.419], [9.387, 3.969, 20.088], [2.674, 0.642, 23.889], [5.598, 7.849, 18.497], [5.591, 6.352, 14.685], [3.971, 5.892, 23.515], [9.372, 0.607, 19.848], [6.554, 4.144, 22.412], [6.808, 0.684, 20.31], [10.366, 7.645, 23.942], [5.121, 4.143, 23.94], [2.677, 7.645, 23.89], [4.134, 0.616, 20.065], [1.615, 4.258, 20.131], [9.214, 9.392, 23.51], [2.711, 5.896, 21.934], [0.183, 2.394, 22.121], [5.43, 9.394, 22.122], [4.09, 4.223, 19.979], [9.216, 2.393, 23.51], [5.563, 0.727, 18.64], [2.931, 9.443, 19.878], [5.117, 0.644, 23.942], [3.003, 2.445, 19.826], [7.924, 0.645, 23.875], [10.364, 0.643, 23.939], [0.292, 7.655, 18.683], [6.752, 1.086, 16.058], [7.927, 4.146, 23.888], [6.804, 7.572, 20.097], [6.547, 0.644, 22.41], [7.957, 2.401, 21.927], [8.206, 9.42, 19.801], [0.186, 5.895, 22.126], [10.368, 4.142, 23.941], [4.256, 9.536, 17.978], [1.3, 0.644, 22.417], [9.215, 5.891, 23.513], [1.598, 2.312, 18.43], [9.434, 9.297, 18.008], [6.55, 7.644, 22.409], [9.534, 9.788, 15.043], [3.053, 5.997, 19.75], [1.087, 4.423, 16.697], [7.378, 5.25, 18.132], [2.709, 2.39, 21.935], [8.34, 5.753, 19.831], [5.431, 2.394, 22.121], [8.296, 2.33, 19.874], [9.944, 5.816, 18.585], [8.508, 6.72, 10.407], [6.387, 7.471, 13.303], [7.76, 2.724, 16.55], [8.287, 6.786, 14.695], [8.773, 10.034, 13.311], [4.774, 5.982, 18.203], [10.331, 7.394, 16.578], [1.21, 0.404, 16.481], [4.063, -0.011, 15.167], [1.371, 6.238, 15.984], [9.5, 2.427, 17.897], [4.115, 7.772, 19.964], [2.563, 7.855, 15.659], [9.305, 7.709, 20.071], [1.626, 9.299, 18.326], [0.429, 0.648, 18.284], [6.081, 3.874, 16.482], [6.851, 5.681, 16.039], [2.727, 9.639, 16.378], [5.878, 0.235, 14.568], [6.937, 2.332, 18.382], [8.47, 4.377, 15.292], [0.26, 5.756, 14.393]]}, "run_times": ["melt and quench of 2 cells with the learned potential PET-MAD, 64 runs (167 atoms): 2,352 to 5,204 s each on 4 vCPUs (AMD EPYC, Intel Xeon).", "r²SCAN relaxation, 128 runs (167 atoms): 99 to 1,208 s each on 16 vCPUs (AMD EPYC, Intel Xeon).", "HSE06 single point, 4 runs (167 atoms): 460 to 646 s each on 16 vCPUs (AMD EPYC)."]}